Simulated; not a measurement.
{"formula": "Sr2InSbS5", "space_group": "Cmc2_1", "property": "spontaneous polarisation and its reversal", "method": {"name": "r²SCAN+rVV10, by the Berry phase along a path from a relaxed non-polar structure, at 0 K", "program": "The DFT code, with our own scripts for that structure, the path, the branch and the barrier", "known_error": "In our tests on 22 ferroelectric phases, the polarisation at 0 K was typically 28% from the one measured at finite temperature and usually too high, by half or more in all five with barriers under 5 meV per atom. At worst it was 6.6 times the measured one in SrBi₂Ta₂O₉ and 3.5 times in Sn₂P₂S₆, or 1.9 and 2.3 times other published values, which we took up only after seeing those misses. No measurement tests the barrier or the field."}, "notes": ["The polarisation is the change from the reference, a non-polar structure halfway to the reversed crystal, on the one branch that the Berry phase follows over 6 points of a path from there to the crystal, which are interpolated and not relaxed. It is the charge that this route carries, and one that moves other atoms, or turns whole molecules, can give another size or the opposite sign.", "The reference was relaxed with its symmetry held, and is given with its own axes, origin and order of sites.", "The reference is the top of the path. Another route could be easier.", "The ideal field comes from the path's steepest slope of the energy against the polarisation, with the whole crystal turning over at once. Real crystals switch at far lower fields, by moving the walls between domains, if they don't break down first.", "The search went on to far references, which take a large shear, or a shift of over 1.2 Å for some atom or 0.56 Å as a root mean square.", "Of two far references that were found, DFT was given only the one that a learned potential, PET-OMat, chose after relaxing each itself. No value here is the potential's.", "References were sought only in the crystal's primitive cell. An antipolar order that needs a larger cell wasn't tried, and could lie far lower, even below the crystal.", "The values leave out spin–orbit coupling.", "The remaining notes are on the crystal's structure and ground state.", "The gap in r²SCAN+rVV10 is typically 20 to 30% too narrow, by our tests."], "structure": {"cell": {"a": 4.04, "b": 17.689, "c": 12.366}, "sites": [["Sr", "4a", 0, 0.1104, 0], ["Sr", "4a", 0, 0.1297, 0.377], ["In", "4a", 0, 0.4433, 0.2373], ["Sb", "4a", 0, 0.2195, 0.6628], ["S", "4a", 0, 0.0429, 0.624], ["S", "4a", 0, 0.2806, 0.0179], ["S", "4a", 0, 0.3125, 0.323], ["S", "4a", 0, 0.3585, 0.6849], ["S", "4a", 0, 0.4942, 0.9111]], "relaxed_in": "r²SCAN+rVV10", "starting_structure": "a calculated one from the Alexandria database"}, "values": {"spontaneous_polarisation_μC_per_cm2": 29.3, "switching_barrier_upper_bound_meV_per_atom": 109, "polar_well_depth_upper_bound_meV_per_atom": 109, "ideal_switching_field_upper_bound_MV_per_cm": 58.0, "its_components_along_the_axes_μC_per_cm2": {"c": 29.3}, "quanta_between_branches_μC_per_cm2": {"c": 44.8}, "shifts_along_the_polarisation_Å": {"Sr1": 0.36, "Sr2": 0.29, "In": 0.93, "Sb": 0.01, "S1": -0.47, "S2": 0.09, "S3": 0.11, "S4": 0.28, "S5": -0.01}, "reference_band_gap_eV": 0.8, "reference_energy_above_the_crystal_meV_per_atom": 109, "reference_structure": {"space_group": "Cmcm", "cell": {"a": 4.276, "b": 17.705, "c": 11.582}, "sites": [["Sr", "8f", 0, 0.3931, 0.0586], ["In", "4c", 0, 0.0814, 0.25], ["Sb", "4c", 0, 0.7253, 0.25], ["S", "4a", 0, 0, 0], ["S", "4c", 0, 0.5167, 0.25], ["S", "4c", 0, 0.859, 0.25], ["S", "8f", 0, 0.1949, 0.0984]]}}, "ground_state": {"method": "r²SCAN+rVV10", "program": "dft", "energy_above_hull_meV_per_atom": 14, "magnetic_order": "none"}, "notes_on_the_results": {"notes": ["The shifts of the crystal's sites run from the reference to the crystal, and are measured from the mean of the S atoms. The largest shift in any direction is 1.03 Å, of In.", "The path has a gap at every point that was calculated.", "A far one, in space group C2/c, lies 213 meV per atom above the crystal. It gives no polarisation, since it has no gap, or one under 0.15 eV, in r²SCAN+rVV10 (whose gaps are usually too narrow)."]}, "run_times": {"this_property": ["r²SCAN+rVV10 relaxation, 5 runs (18 atoms): from 14 s (40 k-points, 4 steps) to 20 s (120 k-points, 3 steps) on 16 vCPUs (AMD EPYC), summing to 92 s.", "r²SCAN+rVV10 single point, 2 runs (18 atoms): 10 s (120 k-points) and 23 s (240 k-points) on 16 vCPUs (AMD EPYC).", "r²SCAN+rVV10 single point with band energies, 2 runs (18 atoms, 81 k-points): 8 s (bands at 4 k-points) and 17 s (bands at 86 k-points) on 16 vCPUs (AMD EPYC).", "r²SCAN+rVV10 single point with Berry-phase polarisation, 6 runs (18 atoms, 108 k-points): 10 to 15 s each on 16 vCPUs (AMD EPYC), summing to 72 s.", "The learned potential PET-OMat, screening of polarisation-switching paths (18 atoms, 2 paths): 33 s on 4 vCPUs (AMD EPYC).", "Together these used 61 vCPU-minutes."]}}